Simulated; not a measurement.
{"title": "Selective deposition: MoOCl₄ [tetrachlorooxomolybdenum] on a layer of the inhibitor SiMe₃(NMe₂) [(dimethylamino)trimethylsilane] on bare Mo(110)", "layer": {"each_molecule_binds_by": "SiMe₃(NMe₂) → SiC₅H₁₄N* + ½ H₂", "molecules_in_the_full_cell": 3, "molecules_per_nm2": 2.0, "note": "The layer is taken as given here, whether or not it would form and last at a process's temperature."}, "notation": "A star marks what is bound to the surface, and an inhibitor's group is written as its formula in square brackets.", "series": [{"series": "Selective deposition: MoOCl₄ [tetrachlorooxomolybdenum] on a layer of SiMe₃(NMe₂) [(dimethylamino)trimethylsilane] on each surface", "what_changes": "the surface"}, {"series": "Selective deposition: each precursor on a layer of SiMe₃(NMe₂) [(dimethylamino)trimethylsilane] on bare Mo(110)", "what_changes": "the precursor"}, {"series": "Selective deposition: MoOCl₄ [tetrachlorooxomolybdenum] on a layer of each inhibitor on bare Mo(110)", "what_changes": "the inhibitor"}], "method": {"slab": "The slab was cut from the bulk crystal, with 4 atomic layers. The lowest 2 are held at the bulk's places. Its pattern was then repeated in a wider cell. Learned potentials proposed the layer's packing. For this record DFT relaxed all but the 44 held atoms of the slab's 151 (Mo₈₈Si₃C₁₅H₄₂N₃), in a periodic cell of 12.96 by 13.34 Å at 117° (1.54 nm²) that is 25 Å high. Those atoms and that height are the full layer's.", "dft": "Plane-wave PAW DFT, with a cutoff of 540 eV (around which the plane waves fade out), a 2×2 mesh of k-points shifted from Γ by 0.5 and 0.5 of a step, Gaussian smearing of 0.2 eV and a dipole correction. Each gas is one molecule in a box, at the same cutoff. Structures were converged on r²SCAN+rVV10's own forces, to 0.05 eV/Å, or at worst 0.1, unless a doubt says otherwise, by our optimiser, in which a learned potential only chooses the next point. Each energy is then a single point with a search for lower electronic states, magnetic ones included. The values in optB88-vdW and rev-vdW-DF2 are such single points on r²SCAN+rVV10's structures, and not those methods' own minima or saddles.", "search": "The structures were proposed by the potential PET-MAD (PET-MAD-S 1.6, learned from r²SCAN without spin), with D3(BJ) added. For binding, the whole precursor was dropped on the layer from up to 32 starts, and the lowest were briefly annealed with the layer. A reaction's own start counts as bound too, unless the potential's way in to it has a hump that would hinder it. A lower start behind such a hump is noted, or listed as a reaction if it binds by over 1.8 eV. Each search's energies count from the lowest, in DFT, of a few forms of the layer alone, among them any lower one that it had itself made. These reactions were searched, unless a note says otherwise: the sort that is fastest on the clean face and up to two others, at the roomiest places that the layer leaves, and the likeliest of a few sorts of attack on the inhibitor. For each, the precursor was lowered into the layer from up to 32 starts, held with its bonds half made, and annealed. The lowest structures were climbed to saddles, or scanned along those bonds. Where the top was low, the precursor was also drawn back out by stages, to look for a higher point on its way in. DFT then converged the best path's top and its products, but didn't follow the path between them. A saddle has a negative curvature in DFT along the reacting bonds, and may have soft unstable motions besides. Where none was reached, the top is a structure that springs held, without the springs' energy, which can lie above or below the true saddle. Where the way in has a top too, the values are for the one whose free energy at 500 K is estimated to be higher, and each rate takes whichever is higher by its own method and temperature. A second learned potential also annealed some of the best structures, and its structure is used where DFT found that clearly lower. A lower pose or path, or another reaction altogether, may exist.", "states": "All of these are r²SCAN+rVV10's, unless a key names another method. An atom's number is its place in the cell, and a bonded neighbour is any atom within about 1.3 times the sum of the covalent radii, which at a saddle can be a mere contact. Energies count from the surface before the step, with any arriving gas far away. Atoms' moments are Hirshfeld's. The dipole is the whole cell's, and is positive where its positive end is on top. The room above a site is the mean distance to the inhibitors' nearest heavy atom from points 1.5, 3 and 4.5 Å above it, each counted up to 6 Å. Positions are those of the precursor and the atoms that hold it, with the vacuum along +z.", "rates": "Rates are by transition-state theory, from each named method's energies on r²SCAN+rVV10's structures, with a value for each temperature. The spread is the range of the methods' logarithms. rev-vdW-DF2 and optB88-vdW are close kin, so their agreement shows little. Gases are ideal, with their translation, rigid rotation, symmetry number and spin. Vibrations from the clean face are r²SCAN+rVV10's harmonic ones for the same sort of state without the inhibitor, so they leave out any entropy that crowding takes. Estimated vibrations come from a rule of ours, which turns a gas's rigid motions into soft vibrations and is fitted to calculated ones, so their prefactors are only typical ones. On 919 calculated states, most of them outside that fit, it misses the free energy's thermal part by 12% on average (about 13-fold in a rate at 280 °C), and by far more with bulky ligands, so it's shifted to match a like calculated state where there is one. Every site is taken to cover 0.2 nm², to match the calculated one, to ignore its neighbours and to trap each molecule that strikes it while it's empty. Desorption follows from that by detailed balance. “At once” marks a constant over kT/h, about 10¹³ s⁻¹, where this theory fails and no spread is given. A reaction's rate is how fast an unreacted site is converted for good, if that were its only reaction. A product can fall back until its by-product leaves, or until a further step uses it up, which is assumed to take a second. Only the time that a site spends unreacted is counted, so a rate can exceed that step's. A reaction with no barrier, whose product lies below the bound molecule, is taken straight from the gas, with no wait as that molecule, so its rate is an upper limit. The rate includes the wait for a molecule, so it can't exceed the collisions, and methods that all reach that limit may still differ on the barrier. Tunnelling, other conformers and a weakly bound molecule's free gliding are left out, so the spread isn't the whole error. These are single steps on an ideal face, and not rates of growth."}, "known_errors": ["This method's transition states missed our check against measurements: r²SCAN+rVV10 put 18 of 19, mostly of small molecules on silicon and metals, lower against the gas than experiments do, and was off by 0.38 eV on average (76% of their mean size, or 3.7 decades in a rate at 250 °C), and rev-vdW-DF2 by 0.30 eV (59%). A second check judged r²SCAN+rVV10's mean errors by pass marks that we fixed beforehand. Its measurements are mostly of small molecules, and its desorptions mostly of weakly bound ones, near 200 K. The 55 free-energy barriers to desorption from metals were 22% off, mostly too high, which passes, but is no better than guessing one value for all (rev-vdW-DF2 was 30% off, mostly too low, and misses). Without Au and Ag r²SCAN+rVV10's error is 32%, which would miss. The 31 on bare oxides and graphite were 18% off, which passes (rev-vdW-DF2 was 29% off, and misses). The 20 prefactors of desorption were 1.5 decades off, mostly too high, which only just passes, but is no better than guessing one value for all. The 16 free-energy barriers to a first reaction on metals were 26% off, mostly too low, which misses (rev-vdW-DF2 was 26% off, mostly too low, and misses). The 14 free-energy barriers to a layer's decomposition on metals were 51% off, mostly too high, which misses, and is no better than guessing one value for all (rev-vdW-DF2 was 50% off, and misses). The worst was four times too high, in a perfect layer that left its fragments no free site, and 3 more layers gave no value. The 10 chances that a precursor reacts at a collision were 4.2 decades off, too high in 8, which misses, and is no better than guessing one value for all (rev-vdW-DF2 was 4.0 decades off, too high in 8, and misses). About half of those references are our estimates from the dose that saturates a face, whereas the calculation is for its best site. The 12 chances that H₂ or CH₄ reacts at a collision with a metal were 1.6 decades off, too high in 12, which passes (rev-vdW-DF2 was 1.0 decades off, too high in 10, and passes). The 43 full layers' densities were 27% off, which misses. On metals the outcome was right for 42 of 43 molecules that react on heating, and 18 of 27 that leave whole, which misses. Another 5 of its slowest cases hadn't ended. No rate was checked for a precursor of Mo, Ru or Hf, on a native oxide, or for any precursor on a layer.", "The layer is one packing in a small periodic cell, on an ideal slab, and a missing molecule repeats in every cell. A real layer has a range of gaps, and boundaries and dirt, and can spread aside to make room. A co-reactant can also change it, as by hydrolysing a silane's remaining ligands. So these numbers don't say whether a real film grows. No barrier in a layer has been checked against a measurement.", "Forty cases on layers were searched again, from another seed and with twice the effort. In r²SCAN+rVV10, 76 bound states moved by 0.06 eV on average (5% of the binding), and three were lower by 0.2 to 0.9 eV. 126 reactions' tops moved by 0.15 eV (13% of their mean distance from the gas's level): 12 were lower by 0.2 to 1.3 eV, and 14 higher by 0.2 to 1.0. So the fastest rate at 250 °C moved over a hundredfold on 17 of 75 faces. Both searches share their potentials and their rules for sites, and can miss the same path.", "Outside the rates, energies are electronic ones, extrapolated to no smearing, with no zero-point, thermal or entropy terms and no spin–orbit coupling. They hold for this slab and coverage, and the slab's size wasn't varied for this case.", "These are calculated steps on ideal slabs, and no forecast of whether or where a film grows, even where the methods agree. A rule that we built on such steps called 22 of 50 published cases of selective deposition rightly (44%), where always saying “no selectivity” gets 25."], "on_the_full_layer": {"the_layer_alone": {"room_above_the_roomiest_site_Å": 2.6, "work_function_eV": 2.84, "dipole_e_Å": 1.72}, "binding": {"doubts": ["Some of these results are doubtful; see the notes after them."], "value": {"quantity": "adsorption energy of the whole precursor, which is negative where it binds", "eV": {"r²SCAN+rVV10": -3.45, "optB88-vdW": -3.08, "rev-vdW-DF2": -2.92}, "agreement": "The slab's 3 methods with dispersion agree on the sign, and span 0.53 eV, or 15% of r²SCAN+rVV10's value."}, "held_by": "bonding of its Cl to the face's Mo", "shortest_distances_Å": {"its Cl to the face's Mo": 2.55}, "height_of_its_Mo_above_the_undisturbed_layer's_highest_heavy_atom_Å": -1.0, "bader_charge_of_the_bound_molecule_e": -1.51, "notes_on_the_results": {"doubts": ["The search moved inhibitors by up to 2.2 Å across the face, and the energies include that. No barrier to those moves was calculated, so the layer may block more than this shows."]}}, "reactions": [{"sort": "scission of its Mo–Cl bond", "equation": "MoOCl₄ → MoOCl₃* + Cl*", "outcome": "No barrier to the change of bonds was calculated, since in the learned potential this path's top lay over 0.4 eV under the gas, and the precursor didn't stay whole at its start.", "doubts": ["Some of these results are doubtful; see the notes after them."], "values": [{"quantity": "reaction energy with all the products on the surface, from the layer and the gas apart", "eV": {"r²SCAN+rVV10": -6.08, "optB88-vdW": -5.44, "rev-vdW-DF2": -5.39}, "agreement": "The slab's 3 methods with dispersion agree on the sign, and span 0.69 eV, or 11% of r²SCAN+rVV10's value."}], "states": [{"state": "the products on the surface", "energy_eV": -6.08, "lengths_Å": {"Mo152–Cl155": 4.02, "Mo152–Mo78": 2.9, "Cl155–Mo77": 3.87}, "height_of_its_Mo_above_the_undisturbed_layer's_highest_heavy_atom_Å": -2.6, "bonded_neighbours_Å": {"Mo77": "11 Mo at 2.54 to 3.16, Cl157 2.62", "Mo78": "O153 1.99, 11 Mo at 2.69 to 3.19", "Mo152": "O153 1.83, Cl156 2.35, Cl154 2.41, Cl157 2.59, Mo77 2.54, Mo82 2.70, Mo78 2.90", "Cl155": "Mo81 2.47, Mo76 2.54, Mo80 2.61"}, "bader_charges_e": {"Mo77": 0.16, "Mo78": 0.43, "Mo152": 1.23, "Cl155": -0.64}, "moments_muB": {"cell": 0.35, "Mo77": -0.04, "Mo78": 0.03, "Mo152": 0.31, "Cl155": 0.0}, "work_function_eV": 3.46, "dipole_e_Å": 1.18}], "positions_Å": {"the products on the surface": "Mo72 1.58 10.82 12.69; Mo73 1.12 8.07 12.56; Mo76 -0.78 12.99 12.58; Mo77 -1.13 10.26 12.63; Mo78 -1.51 7.49 12.72; Mo80 -3.09 15.12 12.72; Mo81 -3.51 12.35 12.61; Mo82 -3.78 9.73 12.73; Mo152 -2.11 9.41 14.82; O153 -1.55 7.66 14.71; Cl154 -4.49 9.32 15.15; Cl155 -2.36 13.40 14.53; Cl156 -1.79 10.78 16.70; Cl157 0.47 9.62 14.61"}, "notes_on_the_results": {"doubts": ["The search moved inhibitors by up to 2.3 Å across the face, and the energies include that. No barrier to those moves was calculated, so the layer may block more than this shows."]}}, {"sort": "the reaction of a pose as DFT relaxed it", "equation": "MoOCl₄ → its products* (Mo–Cl parted)", "outcome": "A pose that the learned potential had reached from the gas, with springs keeping the precursor whole, reacted as DFT relaxed it. No barrier before that pose was searched for.", "doubts": ["Some of these results are doubtful; see the notes after them."], "values": [{"quantity": "reaction energy with all the products on the surface, from the layer and the gas apart", "eV": {"r²SCAN+rVV10": -4.99, "optB88-vdW": -4.41, "rev-vdW-DF2": -4.36}, "agreement": "The slab's 3 methods with dispersion agree on the sign, and span 0.63 eV, or 13% of r²SCAN+rVV10's value."}], "states": [{"state": "the products on the surface", "energy_eV": -4.99, "height_of_its_Mo_above_the_undisturbed_layer's_highest_heavy_atom_Å": -2.3, "bonded_neighbours_Å": {"Mo152": "O153 1.68, Cl154 2.40, Cl157 2.43, Cl156 2.53, Mo79 2.66, Mo78 2.92, Mo74 3.45"}, "bader_charges_e": {"Mo152": 1.51}, "work_function_eV": 3.49, "dipole_e_Å": 1.15}], "notes_on_the_results": {"doubts": ["The search moved inhibitors by up to 2.7 Å across the face, and the energies include that. No barrier to those moves was calculated, so the layer may block more than this shows."]}}], "not_searched": ["No further reaction was searched, since in the learned potential the precursor reacts freely with the face itself."], "note_on_the_rates": "The bound precursor hardly leaves at these temperatures, so its metal is taken up however slowly it then reacts.", "rates": {"celsius": [250, 400, 550], "gas_pressure_Pa": 10, "log10_collisions_with_a_site_per_second": [4.2, 4.1, 4.1], "the_whole_molecule": {"vibrations": "estimated", "entropy_of_adsorption_J_per_mol_K_at_400_C_and_1_bar": -185, "desorption": {"log10_prefactor_per_second_at_400_C": 17.6, "arrhenius_activation_energy_eV_at_400_C": {"r²SCAN+rVV10": 3.32, "rev-vdW-DF2": 2.79, "optB88-vdW": 2.95}, "log10_rate_constant_per_second": {"r²SCAN+rVV10": [-14.4, -7.3, -2.8], "rev-vdW-DF2": [-9.3, -3.3, 0.5], "optB88-vdW": [-10.9, -4.6, -0.5], "spread": [5.1, 4.0, 3.3]}}, "log10_share_of_sites_taken_if_it_did_not_react": {"r²SCAN+rVV10": [0.0, 0.0, 0.0], "rev-vdW-DF2": [0.0, 0.0, 0.0], "optB88-vdW": [0.0, 0.0, 0.0], "spread": [0.0, 0.0, 0.0]}}, "reactions": [{"equation": "MoOCl₄ → MoOCl₃* + Cl*", "note": "No barrier was found on the path to its product, so its rate is an upper limit.", "vibrations": "from the clean face and estimated", "log10_chance_that_a_colliding_molecule_reacts_before_it_leaves": {"r²SCAN+rVV10": [0.0, 0.0, 0.0], "rev-vdW-DF2": [0.0, 0.0, 0.0], "optB88-vdW": [0.0, 0.0, 0.0], "spread": [0.0, 0.0, 0.0]}, "log10_rate_per_site_per_second_if_it_were_the_only_reaction": {"r²SCAN+rVV10": [4.2, 4.1, 4.1], "rev-vdW-DF2": [4.2, 4.1, 4.1], "optB88-vdW": [4.2, 4.1, 4.1], "spread": [0.0, 0.0, 0.0]}}, {"equation": "MoOCl₄ → its products* (Mo–Cl parted)", "note": "No barrier was found on the path to its product, so its rate is an upper limit.", "vibrations": "estimated", "log10_rate_per_site_per_second_if_it_were_the_only_reaction": {"r²SCAN+rVV10": [4.2, 4.1, 4.1], "rev-vdW-DF2": [4.2, 4.1, 4.1], "optB88-vdW": [4.2, 4.1, 4.1], "spread": [0.0, 0.0, 0.0]}}]}}, "on_the_layer_with_one_molecule_missing": {"the_layer_alone": {"room_above_the_roomiest_site_Å": 4.4, "work_function_eV": 3.23, "dipole_e_Å": 1.4}, "binding": {"value": {"quantity": "adsorption energy of the whole precursor, which is negative where it binds", "eV": {"r²SCAN+rVV10": -7.22, "optB88-vdW": -6.55, "rev-vdW-DF2": -6.56}, "agreement": "The slab's 3 methods with dispersion agree on the sign, and span 0.67 eV, or 9% of r²SCAN+rVV10's value."}, "held_by": "bonding of its Mo to the face's Mo, bonding of its O to the face's Mo and bonding of its Cl to the face's Mo", "shortest_distances_Å": {"its Mo to the face's Mo": 2.52}, "height_of_its_Mo_above_the_undisturbed_layer's_highest_heavy_atom_Å": -2.8, "bader_charge_of_the_bound_molecule_e": -2.67}, "reactions": [{"sort": "scission of its Mo–Cl bond", "equation": "MoOCl₄ → MoOCl₃* + Cl*", "outcome": "The learned potential found no barrier to the change of bonds, and DFT didn't test that.", "values": [{"quantity": "reaction energy with all the products on the surface, from the layer and the gas apart", "eV": {"r²SCAN+rVV10": -7.63, "optB88-vdW": -6.94, "rev-vdW-DF2": -6.95}, "agreement": "The slab's 3 methods with dispersion agree on the sign, and span 0.69 eV, or 9% of r²SCAN+rVV10's value."}], "states": [{"state": "the products on the surface", "energy_eV": -7.63, "lengths_Å": {"Mo131–Cl134": 3.64, "Mo131–Mo73": 2.95, "Cl134–Mo78": 3.99}, "height_of_its_Mo_above_the_undisturbed_layer's_highest_heavy_atom_Å": -2.8, "bonded_neighbours_Å": {"Mo73": "Cl134 2.55, 11 Mo at 2.64 to 3.24", "Mo78": "C90 2.37, 10 Mo at 2.60 to 3.14", "Mo131": "O132 2.08, Cl135 2.35, Cl136 2.55, Cl133 2.56, Mo69 2.57, Mo72 2.58, Mo68 2.91, Mo73 2.95", "Cl134": "Mo74 2.46, Mo73 2.55, Mo70 2.59"}, "bader_charges_e": {"Mo73": 0.29, "Mo78": 0.17, "Mo131": 0.95, "Cl134": -0.64}, "work_function_eV": 3.66, "dipole_e_Å": 1.01}], "positions_Å": {"the products on the surface": "Mo68 4.21 11.41 12.65; Mo69 3.86 8.64 12.65; Mo70 3.47 5.95 12.66; Mo71 1.97 13.48 12.65; Mo72 1.43 10.79 12.58; Mo73 1.28 8.09 12.73; Mo74 0.69 5.36 12.55; Mo77 -1.11 10.16 12.62; Mo78 -1.53 7.58 12.60; Mo87 6.50 9.21 12.62; Mo131 2.72 9.85 14.61; O132 2.65 11.83 13.96; Cl133 5.16 9.11 14.84; Cl134 1.73 6.35 14.55; Cl135 2.57 8.87 16.74; Cl136 0.23 10.28 14.88"}}, {"sort": "the reaction of a pose as DFT relaxed it", "equation": "MoOCl₄ → its products* (Mo–Cl parted)", "outcome": "A pose that the learned potential had reached from the gas, with springs keeping the precursor whole, reacted as DFT relaxed it. No barrier before that pose was searched for.", "values": [{"quantity": "reaction energy with all the products on the surface, from the layer and the gas apart", "eV": {"r²SCAN+rVV10": -7.62, "optB88-vdW": -6.97, "rev-vdW-DF2": -6.94}, "agreement": "The slab's 3 methods with dispersion agree on the sign, and span 0.68 eV, or 9% of r²SCAN+rVV10's value."}], "notes": ["In optB88-vdW the atoms' moments differ much from r²SCAN+rVV10's in the products on the surface.", "In rev-vdW-DF2 the atoms' moments differ much from r²SCAN+rVV10's in the products on the surface."], "states": [{"state": "the products on the surface", "energy_eV": -7.62, "height_of_its_Mo_above_the_undisturbed_layer's_highest_heavy_atom_Å": -2.7, "bonded_neighbours_Å": {"Mo131": "O132 2.07, Cl135 2.34, Cl136 2.46, Cl133 2.50, Mo69 2.38, Mo73 2.81, Mo70 2.91"}, "bader_charges_e": {"Mo131": 1.09}, "moments_muB": {"cell": 0.76, "Mo131": 0.7}, "work_function_eV": 3.64, "dipole_e_Å": 1.03}]}], "not_searched": ["No further reaction was searched, since in the learned potential the precursor reacts freely with the face itself."], "note_on_the_rates": "The bound precursor hardly leaves at these temperatures, so its metal is taken up however slowly it then reacts.", "rates": {"celsius": [250, 400, 550], "gas_pressure_Pa": 10, "log10_collisions_with_a_site_per_second": [4.2, 4.1, 4.1], "the_whole_molecule": {"vibrations": "estimated", "entropy_of_adsorption_J_per_mol_K_at_400_C_and_1_bar": -185, "desorption": {"log10_prefactor_per_second_at_400_C": 17.6, "arrhenius_activation_energy_eV_at_400_C": {"r²SCAN+rVV10": 7.09, "rev-vdW-DF2": 6.43, "optB88-vdW": 6.42}, "log10_rate_constant_per_second": {"r²SCAN+rVV10": [-50.8, -35.5, -25.9], "rev-vdW-DF2": [-44.4, -30.6, -21.8], "optB88-vdW": [-44.3, -30.5, -21.8], "spread": [6.5, 5.0, 4.1]}}, "log10_share_of_sites_taken_if_it_did_not_react": {"r²SCAN+rVV10": [0.0, 0.0, 0.0], "rev-vdW-DF2": [0.0, 0.0, 0.0], "optB88-vdW": [0.0, 0.0, 0.0], "spread": [0.0, 0.0, 0.0]}}, "reactions": [{"equation": "MoOCl₄ → MoOCl₃* + Cl*", "note": "No barrier was found on the path to its product, so its rate is an upper limit.", "vibrations": "from the clean face and estimated", "log10_chance_that_a_colliding_molecule_reacts_before_it_leaves": {"r²SCAN+rVV10": [0.0, 0.0, 0.0], "rev-vdW-DF2": [0.0, 0.0, 0.0], "optB88-vdW": [0.0, 0.0, 0.0], "spread": [0.0, 0.0, 0.0]}, "log10_rate_per_site_per_second_if_it_were_the_only_reaction": {"r²SCAN+rVV10": [4.2, 4.1, 4.1], "rev-vdW-DF2": [4.2, 4.1, 4.1], "optB88-vdW": [4.2, 4.1, 4.1], "spread": [0.0, 0.0, 0.0]}}, {"equation": "MoOCl₄ → its products* (Mo–Cl parted)", "note": "No barrier was found on the path to its product, so its rate is an upper limit.", "vibrations": "estimated", "log10_rate_per_site_per_second_if_it_were_the_only_reaction": {"r²SCAN+rVV10": [4.2, 4.1, 4.1], "rev-vdW-DF2": [4.2, 4.1, 4.1], "optB88-vdW": [4.2, 4.1, 4.1], "spread": [0.0, 0.0, 0.0]}}]}}, "run_times": ["annealing of the layer with the learned potential PET-MAD and D3(BJ), 2 runs (130 to 151 atoms): 316 to 1,218 s each on 16 vCPUs (AMD EPYC, Intel Xeon).", "search for the precursor's poses on the layer with the learned potential PET-MAD and D3(BJ), 2 runs (136 to 157 atoms): 604 to 756 s each on 16 vCPUs (Intel Xeon).", "search for the precursor's reaction in the layer with the learned potential PET-MAD and D3(BJ), 2 runs (136 to 157 atoms): 1,113 to 2,551 s each on 16 vCPUs (Intel Xeon).", "r²SCAN+rVV10 relaxation of a molecule in the DFT code, with the learned potential PET-MAD choosing the steps (6 atoms): 19 s on 8 vCPUs (AMD EPYC).", "r²SCAN+rVV10 single point of a molecule in the DFT code, with a search for lower electronic states (6 atoms): 23 s on 8 vCPUs (AMD EPYC).", "r²SCAN+rVV10 relaxation, with the learned potential PET-MAD choosing the steps, 11 runs (130 to 157 atoms): 107 to 406 s each on 16 vCPUs (AMD EPYC, Intel Xeon).", "anneals by molecular dynamics, and relaxations with a learned potential, and not DFT, 2 runs (136 to 157 atoms): 130 to 173 s each on one shared H100.", "r²SCAN+rVV10 single point, with a search for lower electronic states, 8 runs (130 to 157 atoms): 830 to 2,116 s each on 16 vCPUs (AMD EPYC, Intel Xeon).", "rev-vdW-DF2 single point, with a search for lower electronic states, 6 runs (130 to 157 atoms): 531 to 1,018 s each on 16 vCPUs (AMD EPYC, Intel Xeon).", "optB88-vdW single point, with a search for lower electronic states, 6 runs (130 to 157 atoms): 439 to 1,466 s each on 16 vCPUs (AMD EPYC).", "rev-vdW-DF2 single point of a molecule in the DFT code, with a search for lower electronic states (6 atoms): 56 s on 8 vCPUs (Intel Xeon).", "optB88-vdW single point of a molecule in the DFT code, with a search for lower electronic states (6 atoms): 19 s on 8 vCPUs (AMD EPYC).", "rev-vdW-DF2 single point, with a search for lower electronic states, 2 runs (136 to 157 atoms): 293 to 606 s each on 32 vCPUs (Intel Xeon).", "optB88-vdW single point, with a search for lower electronic states, 2 runs (136 to 157 atoms): 275 to 277 s each on 32 vCPUs (AMD EPYC).", "r²SCAN+rVV10 relaxation, with the learned potential PET-MAD choosing the steps (136 atoms): 586 s on 32 vCPUs (AMD EPYC).", "r²SCAN+rVV10 single point, with a search for lower electronic states (136 atoms): 470 s on 32 vCPUs (AMD EPYC)."]}